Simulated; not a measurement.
{"series": "The Si adatom on CaSi (CrB type)", "what_changes": "the face", "about": "These values are gathered from the members' own records, and the series may have further members that aren't given here. A pair of members is compared in the methods that have both. The methods disagree on it if two put it in opposite orders, each by more than any stated margin, and it's otherwise too close to tell if one is within that margin. Signs are counted likewise. A percentage is null where the mean size is within the margin. Agreement between methods doesn't show that they're right.", "quantities": [{"quantity": "its migration barrier in the easiest direction, in eV", "methods_and_checks": ["Plane-wave DFT, on the structures of each member's meta-GGA, which began from a learned potential's search. PBEsol and RPBE are single points. A migration barrier is the highest saddle of the lowest route found on which the defect advances without end, over the lowest form that has the same atoms, which needn't lie on that route. The faces are bare and relaxed, and are ideal cuts unless a note says otherwise. A plane's energy here is the mean of an ideal cut's two sides, so a single face of another plane can be lower. This method missed its lab check. The main method differed from 11 measured barriers of a metal's own adatom, on faces of Al, Cu, Ir, Rh and W, by 22% on average (9 too high), and gave no value for 1 more. Our limit for passing is 20%. Vacancies, formation energies and compounds' faces are unchecked."], "members": [{"member": "(001)", "note": "Its cell has 60 sites. The search found other magnetic states, lower by up to 0.09 eV in r²SCAN. Their energies are used, but their structures weren't relaxed again. r²SCAN tends to overstate metals' magnetism. In r²SCAN the Si vacancy on (001) forms for under 0.15 eV, so in equilibrium this face wouldn't stay as it was cut.", "r²SCAN": 1.43, "PBEsol": 1.37, "RPBE": 1.3}, {"member": "(010)", "note": "Its cell has 64 sites.", "r²SCAN": 1.41, "PBEsol": 1.1, "RPBE": 1.16}, {"member": "(110)"}]}, {"quantity": "its activation energy in the easiest direction, with its effective formation from the bulk at the exact composition, in eV", "methods_and_checks": ["Plane-wave DFT, on the structures of each member's meta-GGA, which began from a learned potential's search. PBEsol and RPBE are single points. A migration barrier is the highest saddle of the lowest route found on which the defect advances without end, over the lowest form that has the same atoms, which needn't lie on that route. The faces are bare and relaxed, and are ideal cuts unless a note says otherwise. A plane's energy here is the mean of an ideal cut's two sides, so a single face of another plane can be lower. This method missed its lab check. The main method differed from 11 measured barriers of a metal's own adatom, on faces of Al, Cu, Ir, Rh and W, by 22% on average (9 too high), and gave no value for 1 more. Our limit for passing is 20%. Vacancies, formation energies and compounds' faces are unchecked."], "members": [{"member": "(001)", "note": "Its cell has 60 sites. The search found other magnetic states, lower by up to 0.09 eV in r²SCAN. Their energies are used, but their structures weren't relaxed again. r²SCAN tends to overstate metals' magnetism. In r²SCAN the Si vacancy on (001) forms for under 0.15 eV, so in equilibrium this face wouldn't stay as it was cut. Among the single defects, which set the chemical potentials: The search found other magnetic states, lower by up to 0.09 eV in r²SCAN. Their energies are used, but their structures weren't relaxed again. r²SCAN tends to overstate metals' magnetism.", "r²SCAN": 1.66}, {"member": "(010)", "note": "Its cell has 64 sites. Among the single defects, which set the chemical potentials: The search found other magnetic states, lower by up to 0.09 eV in r²SCAN. Their energies are used, but their structures weren't relaxed again. r²SCAN tends to overstate metals' magnetism.", "r²SCAN": 1.94, "PBEsol": 1.7, "RPBE": 1.58}]}]}